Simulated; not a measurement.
{"formula": "Ce3Cu3Sb4", "space_group": "I-43d", "property": "a calculation that gave no result", "of": {"calculation": "small strains"}, "method": {"name": "small strains, for the crystal as relaxed in r²SCAN", "program": "The DFT code for the ground state"}, "notes": ["The remaining notes are on the crystal's structure and ground state.", "r²SCAN leaves the 4f electron of trivalent Ce at the Fermi level, which can make an insulator a metal. A partly filled 4f shell has several states in r²SCAN, and a calculation can end in one that is up to 0.1 eV per atom above the lowest.", "In our tests on intermetallic compounds and pnictides of trivalent Ce, HSE06 narrowed the gap in over a third, and widened it in most others. So the gap in r²SCAN can be too wide as well as too narrow.", "The ground state leaves out spin–orbit coupling, which may narrow its gap.", "r²SCAN can choose the wrong magnetic order, or give one to a crystal that really has none."], "caution": "The crystal's structure or ground state is in some doubt; see the notes after the results.", "structure": {"cell": {"a": 9.808}, "sites": [["Ce", "12a", 0.375, 0, 0.25], ["Cu", "12b", 0.875, 0, 0.25], ["Sb", "16c", 0.078, 0.078, 0.078]], "relaxed_in": "r²SCAN", "starting_structure": "a calculated one from the Materials Project"}, "ground_state": {"method": "r²SCAN", "program": "dft", "energy_above_hull_meV_per_atom": 0, "magnetic_order": "antiferromagnetic", "kind_of_order_is_decided_in_this_method": false}, "notes_on_the_results": {"notes": ["A strained cell's electrons did not reach self-consistency.", "The remaining notes are on the crystal's structure and ground state.", "The magnetic order is undecided, since the lowest states are too close to rank with confidence.", "The magnetic order is in doubt, since the runs that ranked the orders may have filled the orbitals differently.", "The electrons can settle in several states here, whose bands differ. The runs for the bands were checked against the state that gives the energy, by their energy and their gap on its k-mesh.", "A further start on the same structure and k-points, with the DFT code's light search for a lower state, ended at the same energy. That search tries few states, and is no full test of this one's stability, so there may be a lower one, with other bands.", "No gap with spin–orbit coupling is given, since the r²SCAN runs with it weren't set up from these bands."]}, "run_times": {"this_calculation": ["r²SCAN relaxation in a fixed cell for the elastic constants, with its SCF unconverged, 3 runs (20 atoms, 8×8×8 k-mesh, spin-polarised): 5.3 to 14 min each on one H100 GPU, summing to 25 min.", "r²SCAN relaxation in a fixed cell for the elastic constants, with its SCF unconverged (20 atoms, 8×8×8 k-mesh, spin-polarised): 1.8 h on 32 vCPUs (AMD EPYC).", "Together these used 57 vCPU-hours and 25 min of an H100."]}}